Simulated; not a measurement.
{"series": "Selective deposition: a molecule's loss from a layer of each inhibitor on bare TiN(100), by H₂O [water]", "what_changes": "the inhibitor", "about": "These values are gathered from the members' own records, and the series may have further members that aren't given here. A pair of members is compared in the methods that have both. The methods disagree on it if two put it in opposite orders, each by more than any stated margin, and it's otherwise too close to tell if one is within that margin. Signs are counted likewise. A percentage is null where the mean size is within the margin. Agreement between methods doesn't show that they're right.", "quantities": [{"quantity": "the energy of the fastest reaction's top, from the reactants, in eV", "methods_and_checks": ["Each member is the first loss from one small, full layer, of a molecule from its better-held half (or of the nearest pairs, for a disulfide). A molecule's going back as it came is left out of the losses by heat. Which sorts were searched depends on what lies near those molecules, such as a proton of the face's, so a difference between members may be their packings' doing. A lower path, or another reaction altogether, may exist. Plane-wave PAW DFT on slabs in the DFT code. Learned potentials proposed the structures, r²SCAN+rVV10 converged them, and any other method is a single point on those. Energies have no zero-point terms. The fastest of the searched reactions is taken for each member, by transition-state theory at 250 °C and 10 Pa, so its sort can change along the series. No rate can exceed the gas's collisions with a site. A star marks what is bound to the surface, and an amorphous face is one small patch, whose sites may not be typical. A product can fall back until its by-product leaves, or until a further step uses it up, which is assumed to take a second. An H atom that splits off an arriving molecule on a metal is assumed not to return. This method's transition states missed our check against measurements: r²SCAN+rVV10 put 18 of 19, mostly of small molecules on silicon and metals, lower against the gas than experiments do, and was off by 0.38 eV on average (76% of their mean size, or 3.7 decades in a rate at 250 °C), and rev-vdW-DF2 by 0.30 eV (59%). A second check judged r²SCAN+rVV10's mean errors by pass marks that we fixed beforehand. Its measurements are mostly of small molecules, and its desorptions mostly of weakly bound ones, near 200 K. The 55 free-energy barriers to desorption from metals were 22% off, mostly too high, which passes, but is no better than guessing one value for all (rev-vdW-DF2 was 30% off, mostly too low, and misses). Without Au and Ag r²SCAN+rVV10's error is 32%, which would miss. The 31 on bare oxides and graphite were 18% off, which passes (rev-vdW-DF2 was 29% off, and misses). The 20 prefactors of desorption were 1.5 decades off, mostly too high, which only just passes, but is no better than guessing one value for all. The 16 free-energy barriers to a first reaction on metals were 26% off, mostly too low, which misses (rev-vdW-DF2 was 26% off, mostly too low, and misses). The 14 free-energy barriers to a layer's decomposition on metals were 51% off, mostly too high, which misses, and is no better than guessing one value for all (rev-vdW-DF2 was 50% off, and misses). The worst was four times too high, in a perfect layer that left its fragments no free site, and 3 more layers gave no value. The 10 chances that a precursor reacts at a collision were 4.2 decades off, too high in 8, which misses, and is no better than guessing one value for all (rev-vdW-DF2 was 4.0 decades off, too high in 8, and misses). About half of those references are our estimates from the dose that saturates a face, whereas the calculation is for its best site. The 12 chances that H₂ or CH₄ reacts at a collision with a metal were 1.6 decades off, too high in 12, which passes (rev-vdW-DF2 was 1.0 decades off, too high in 10, and passes). The 43 full layers' densities were 27% off, which misses. On metals the outcome was right for 42 of 43 molecules that react on heating, and 18 of 27 that leave whole, which misses. Another 5 of its slowest cases hadn't ended. No rate was checked for a precursor of Mo, Ru or Hf, on a native oxide, or for any precursor on a layer. These are calculated steps on ideal slabs, and no forecast of whether or where a film grows, even where the methods agree. A rule that we built on such steps called 22 of 50 published cases of selective deposition rightly (44%), where always saying “no selectivity” gets 25."], "members": [{"member": "AcOH [acetic acid]", "note": "C₂H₃O₂* + H₂O → AcOH + OH*. A stretch of its way has no located saddle, and a higher one may lie there. Its saddle is very loose, or another motion's. In r²SCAN+rVV10 its products lie 0.88 eV above that top, which can matter more to its rate. Its cell is the wider one. ", "r²SCAN+rVV10": 0.61, "rev-vdW-DF2": 0.69, "optB88-vdW": 0.64}, {"member": "BuPO₃H₂ [butylphosphonic acid]", "note": "C₄H₁₀O₃P* + H₂O → BuPO₃H₂ + OH*. A stretch of its way has no located saddle, and a higher one may lie there. In r²SCAN+rVV10 its products lie 0.69 eV above that top, which can matter more to its rate. Its cell is the wider one.", "r²SCAN+rVV10": 1.5, "rev-vdW-DF2": 1.63, "optB88-vdW": 1.61}, {"member": "BuSH [butanethiol]", "note": "C₄H₉S* + H₂O → BuSH + OH*. In r²SCAN+rVV10 its products lie 0.83 eV above that top, which can matter more to its rate. Its cell is the wider one. The face has rearranged under the bound molecule, in that 1 of its Ti–S bonds parted. The binding includes that, and no barrier to it was searched for. The layer is crowded, in that its weakest molecule gains up to 0.6 eV less than a lone one in r²SCAN+rVV10. Any one molecule's loss can relieve that, so a fast loss may only thin the layer. ", "r²SCAN+rVV10": -0.46, "rev-vdW-DF2": -0.28, "optB88-vdW": -0.36}, {"member": "EtOH [ethanol]", "note": "C₂H₅O* + H₂O → EtOH + OH*. In r²SCAN+rVV10 its products lie 1.39 eV above that top, which can matter more to its rate. Its cell is the wider one. ", "r²SCAN+rVV10": -0.88, "rev-vdW-DF2": -0.73, "optB88-vdW": -0.73}, {"member": "Hacac [acetylacetone (enol)]", "note": "C₅H₇O₂* + H₂O → Hacac + OH*. The path rises to its products with no saddle. Its cell is the wider one."}, {"member": "Si(nPr)(OMe)₃ [trimethoxy(propyl)silane]", "note": "C₅H₁₃O₂Si* + H₂O → C₅H₁₄O₃Si + H*. In r²SCAN+rVV10 its products lie 0.45 eV above that top, which can matter more to its rate. Its cell is the wider one. ", "r²SCAN+rVV10": 0.89, "rev-vdW-DF2": 0.96, "optB88-vdW": 0.97}, {"member": "butanal", "note": "C₄H₇O* + H₂O → butanal + OH*. Bonds other than its own changed too, and the energies include that. In r²SCAN+rVV10 its products lie 0.43 eV above that top, which can matter more to its rate. Its cell is the wider one. The face has rearranged under the bound molecule, in that 1 of its Ti–C bonds parted. The binding includes that, and no barrier to it was searched for. The layer is crowded, in that its weakest molecule gains 0.4 eV less than a lone one in r²SCAN+rVV10. Any one molecule's loss can relieve that, so a fast loss may only thin the layer. At the end of the path of C₄H₇O* + H₂O → butanal + OH*, what should leave has bonded to the rest of the co-reactant. So that state isn't the equation's products, and no energy is given for those on the surface. ", "r²SCAN+rVV10": -0.37, "rev-vdW-DF2": -0.31, "optB88-vdW": -0.38}, {"member": "hexyne [3-hexyne]", "note": "C₆H₉* + H₂O → hexyne + OH*. In r²SCAN+rVV10 its products lie 0.36 eV above that top, which can matter more to its rate. Its cell is the wider one. The layer is crowded, in that its weakest molecule gains 0.4 eV less than a lone one in r²SCAN+rVV10. Any one molecule's loss can relieve that, so a fast loss may only thin the layer. ", "r²SCAN+rVV10": -0.57, "rev-vdW-DF2": -0.47, "optB88-vdW": -0.49}, {"member": "pyridine", "note": "C₅H₄N* + H₂O → pyridine + OH*. Its cell is the wider one. ", "r²SCAN+rVV10": -0.71, "rev-vdW-DF2": -0.59, "optB88-vdW": -0.63}]}, {"quantity": "the fastest reaction's barrier from the bound molecule, in eV"}, {"quantity": "the fastest reaction's effective free-energy barrier G at 250 °C and 10 Pa, in eV, such that its rate for a site is (kT/h) exp(−G/kT)"}]}